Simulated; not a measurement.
{"formula": "Y3ScO6", "space_group": "Ia-3", "property": "point defect", "of": {"defect": "Y on Sc's site"}, "method": {"name": "r²SCAN supercell at one k-point, searched from several starting structures in PBEsol, corrected for its size, and set against HSE06's band edges", "program": "VASP 6.6.1, with our DFT code for the band edges and the permittivity, and pydefect 0.10.1 for the correction", "known_error": "This sort of defect wasn't checked systematically, but donors' levels deeper than 0.1 eV were 0.4 eV from measured ones on average, and anion vacancies' 0.6 eV; formation energies were 0.5 eV off for Schottky and Frenkel pairs, nearly all in halides, and a like calculation of neutral oxygen vacancies was 0.8 eV off."}, "notes": ["The remaining notes are on the crystal's structure and ground state.", "The gap in r²SCAN is typically 20 to 30% too narrow, by our tests."], "caution": "Some of these results are doubtful; see the notes after them.", "structure": {"cell": {"a": 10.421}, "sites": [["Y", "24d", 0.2856, 0, 0.25], ["Sc", "8a", 0, 0, 0], ["O", "48e", 0.0921, 0.1357, 0.6277]], "relaxed_in": "r²SCAN", "starting_structure": "an ordered model of a disordered alloy, made by putting other elements into a structure from the Materials Project or the Crystallography Open Database and relaxing it with the learned potential PET-OMat"}, "values": {"host_band_gap_eV": 5.37, "stable_charges": [0, -1, -2], "transition_levels": [{"charges": "0/-1", "above_valence_band_eV": 5.14, "below_conduction_band_eV": 0.22}, {"charges": "-1/-2", "above_valence_band_eV": 5.28, "below_conduction_band_eV": 0.09}], "formation_energy_with_fermi_level_at_valence_band_top_eV": {"0": -0.25, "-1": 4.9, "-2": 10.18}, "formation_energy_with_fermi_level_in_mid_gap_eV": -0.25, "growth_for_these_energies": {"favours_the_defect": "most", "chemical_potentials_from_elements_at_0_K_eV": {"Y": -0.04, "Sc": 0.0}, "in_equilibrium_with": ["the phases into which the crystal would decompose, in its place", "solid Sc₂O₃ from the Materials Project", "solid Y₂O₃ from the Materials Project"]}, "unpaired_electrons": {"0": 0, "-1": 1, "-2": 0}}, "ground_state": {"method": "r²SCAN", "program": "our DFT code", "energy_above_hull_meV_per_atom": 29, "magnetic_order": "none"}, "notes_on_the_results": {"notes": ["Its formation energy is below zero at every Fermi level, so either the crystal takes up this defect in bulk, or a competing phase that would limit it isn't listed.", "Charges from +2 to −2 were calculated, in a supercell of 80 atoms whose images lie 10.4 Å apart. There, at one mean-value k-point, away from Γ, VASP relaxed 15 defect structures with PBEsol, and then, with r²SCAN, the best at each charge that the defect held. A relaxation stops, often at its first step in the second functional, once it is predicted to gain under 4 meV more in the first or 8 meV in the second, and that gain is counted. One that runs out of steps may have up to 50 meV left. The size correction (after Kumagai and Oba) uses a static permittivity of 14.5.", "Aligned by the mean electrostatic potential, HSE06's valence-band top lies 0.73 eV below r²SCAN's, and its conduction-band bottom 0.30 eV above r²SCAN's, whose gap is 4.34 eV with the supercell's settings. Unless it is said below, a deep level stays put while those edges move, so its depth changes by that edge's shift.", "At a charge of 0, it has 6 O at 2.27 Å, where Sc had 6 O at 2.17 Å. At a charge of −1, with one unpaired electron and 58% of the atoms' spin on six Y, it has 6 O at 2.27 Å, where Sc had 6 O at 2.17 Å. At a charge of −2, it has 6 O at 2.27 Å, where Sc had 6 O at 2.17 Å. At a charge of +1 the defect has the localised hole. 58% of its orbital is on one O, with 19% in all on two more O nearby. The first O's bond to Sc, of 2.18 Å, lengthens by 0.08 Å, and its 3 bonds to Y, of 2.24 to 2.30 Å, lengthen by between 0.09 and 0.16 Å.", "These energies put the crystal 24 meV per atom above its competing phases of other formulas, which is within the functional's error, so it is taken as level with them, which narrows the chemical potentials' range or fixes them.", "The following capture's numbers are only for information, and aren't settled, since the energy of one of its two charges isn't. At a charge of +1 the defect can capture an electron from the conduction-band bottom, which frees 4.82 eV. The atoms then move, by 2.2 amu^½ Å in mass-weighted distance, and give 1.02 eV to phonons, so the emission peaks at 3.80 eV. Of that relaxation, 0.32 eV is the correction for the cell's size, mostly for the ions' polarisation beyond it. The motion and its forces are only those within the cell. By the forces that set off that motion, the phonons' mean energy is 52 meV, and so the Huang–Rhys factor is 20. That makes the band 0.54 eV wide at half its height in the cold, and 0.62 eV at 300 K. The two states' parabolas cross 3.6 eV up, which is the classical barrier to capture without light. Any error in HSE06's gap passes into these energies.", "That near the conduction-band bottom, and at so high a charge, (−1/−2) may not lie in the gap at all, given the error of the correction for the cell's size.", "A hole traps itself beside it by 0.55 eV, and in the perfect crystal by 0.50 eV, so the defect hardly binds it, and the energy and levels at a charge of +1 aren't counted.", "These numbers aren't settled, and are only for information. With the Fermi level at the valence-band top, the formation energy came out at 0.05 eV at a charge of +2 and −0.80 eV at +1. A localised carrier's energy is from an orbital of the distorted cell without it, and moves with its band edge from r²SCAN to HSE06. Counted from the valence-band top, the runs put the level (+1/0) at 0.55 eV.", "O₂ is taken as no richer than at 1000 K and 1 bar, and all else is at 0 K. With the Fermi level less than 0.47 eV below the conduction-band bottom its energy is below zero, so it would form until it had pushed the Fermi level back.", "The level (0/−1) lies inside r²SCAN's own conduction band, and would leave the gap if it moved with that edge to HSE06's. The level (−1/−2) lies inside r²SCAN's own conduction band, and would leave the gap if it moved with that edge to HSE06's. The charge −1 is stable by only 0.07 eV, which is within this method's error, so it may not be stable at all. An electron that might trap itself beside it wasn't sought. This Y has its usual valence at a charge of 0, so at −2 the last electrons may be trapped on the host's atoms beside it. Only the nearest neighbours are listed, so longer bonds may be left out. Where Y has a partly filled d shell, its levels are less sure, since r²SCAN misplaces such a shell. HSE06 often makes so wide a gap too narrow, by a few tenths of an eV or, in the widest, by over 2 eV, so levels may lie further from one edge or both than is given, and one just inside the true gap may be missed. The edges' error also passes into the formation energies of charged states, and of those with a shallow or localised carrier.", "The remaining notes are on the crystal's structure and ground state.", "The crystal lies 29 meV per atom above another structure of this formula, one built by analogy with a form of Ho₃ScO₆, in space group R-3."]}, "run_times": {"this_property": ["Our DFT code, r²SCAN single point (40 atoms, 3×3×3 k-mesh): 14 s on 4 vCPUs (Intel Xeon).", "Our DFT code, HSE06 single point with band energies (40 atoms, 2×2×2 k-mesh, bands at 1 k-point): 62 s on 16 vCPUs (AMD EPYC).", "Our DFT code, r²SCAN single point with band energies (40 atoms, 32 k-points, bands at 4 k-points): 19 s on 4 vCPUs (Intel Xeon).", "Our DFT code, r²SCAN DFPT Γ-point phonons, permittivity and Born charges with their ground state (40 atoms, 3×3×3 k-mesh, further k-points of its own for the field's response): 97 s on 16 vCPUs (AMD EPYC).", "pydefect, finite-size charge corrections, 18 runs: 2 to 4 s each on 4 vCPUs (Intel Xeon), summing to 41 s.", "Its runs, timed or not, include those on the perfect crystal, and any on an element, but not those behind its hull of competing phases."]}}